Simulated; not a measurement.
{"formula": "ZnGeP2", "space_group": "I-42d", "property": "relaxed structure and ground state", "method": {"name": "r²SCAN-L", "program": "VASP 6.6.1", "in_general": "The crystal is relaxed with density functional theory in VASP, a plane-wave PAW code, using r²SCAN-L, a meta-GGA functional that takes the density's Laplacian in place of the orbitals' kinetic energy, with spin. DFT starts from a learned potential's guess (PET-MAD or PET-OMat) where that lies near the starting structure, and from the starting structure too where the guess goes far. A few collinear magnetic orders are tried wherever a moment survives, and the relaxation keeps the starting symmetry unless such an order lowers it. All this is at 0 K, for perfectly ordered crystals, without zero-point energy, spin–orbit coupling, a Hubbard U or long-range dispersion forces. VASP gives the energies, forces and stresses, and our own optimiser moves the atoms and the cell, with the stress corrected for the finite cutoff. With moments it converges badly in VASP at these settings. In our tests on 16 small magnets a tenth of its runs failed, and only four crystals had a result after four or more hours on 16 CPUs. Four elements that it doesn't take here converged in it to energies that seem too low by over 0.1 eV per atom, and a compound could do the same.", "caveats": ["In our tests this functional took one or more elements, which it isn't run on, to energies that seem too low by over 0.1 eV per atom. A compound could do the same."]}, "values": {"volume_Å3_per_atom": 19.99, "density_g_per_cm3": 4.15, "formation_energy_eV_per_atom": -0.269, "band_gap_eV": 1.39, "least_direct_gap_eV": 1.52, "magnetic_order": "none"}, "structure": {"cell": {"a": 5.457, "c": 10.743}, "sites": [["Zn", "4a", 0, 0, 0], ["Ge", "4b", 0, 0, 0.5], ["P", "8d", 0.2541, 0.25, 0.125]], "relaxed_in": "r²SCAN-L", "starting_structure": "a measured one from the Crystallography Open Database", "before_relaxation": {"space_group": "I-42d", "cell": {"a": 5.46, "c": 10.76}, "sites": [["Zn", "4a", 0, 0, 0], ["Ge", "4b", 0, 0, 0.5], ["P", "8d", 0.264, 0.25, 0.125]]}}, "measured": ["Measured at an unlisted temperature: a = 5.460 Å and c = 10.760 Å (Pfister, Acta Crystallographica 11, 221, 1958; COD 2310649). The relaxed volume is 0.3% smaller. In the measured cell, the relaxed fractional coordinates put every atom within 0.06 Å of its measured place."], "notes_on_the_results": {"notes": ["Relaxed ZnGeP₂: space group I-42d, 8 atoms in the primitive cell, 19.99 Å³ per atom, 4.15 g/cm³", "Neighbours: Zn has 4 P at 2.36 Å [ZnP₄ tetrahedron]. Ge has 4 P at 2.34 Å [GeP₄ tetrahedron]. P has 2 Ge at 2.34 Å and 2 Zn at 2.36 Å. The shortest Zn–Zn distance is 3.83 Å, Zn–Ge 3.83 Å and Ge–Ge 3.83 Å.", "Formation energy: −0.269 eV per atom, from hcp Zn (space group P6_3/mmc), Ge (space group Fd-3m) and black P (space group Cmce; measured enthalpies usually start from red P or else from white P, which lies higher).", "Magnetism: no moments survive from a start with parallel spins.", "Band gap (r²SCAN-L): 1.39 eV, indirect, from Γ to the zone-boundary point k = (0.5, 0.5, 0). The least direct gap is 1.52 eV, at Γ. Here k is in the reciprocal axes of the conventional cell."]}, "run_times": {"this_calculation": ["VASP, r²SCAN-L single point, 2 runs (8 atoms): 2.6 min (32 k-points, spin-polarised, light settings) and 3.2 min (147 k-points) on 4 vCPUs (AMD EPYC).", "The learned potential PET-OMat, finite-difference Hessian to precondition DFT's relaxation (8 atoms): 14 s on 4 vCPUs (AMD EPYC).", "VASP, r²SCAN-L relaxation (8 atoms, 32 k-points, 4 steps): 2.2 min on 16 vCPUs (Intel Xeon).", "VASP, r²SCAN-L single point with band energies (8 atoms, 75 k-points, bands at 87 k-points): 4.6 min on 4 vCPUs (AMD EPYC).", "Together these used 77 vCPU-minutes."]}}